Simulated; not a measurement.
{"formula": "Pb3Ga3Ge2SbO14", "space_group": "P321", "property": "barrier to an ion's migration", "of": {"ion": "Pb", "charge": 2, "mechanism": "interstitial", "path": "the easiest"}, "method": {"name": "HSE06 in a supercell, on paths from nudged elastic bands in the learned potential PET-MAD", "program": "The DFT code, with UPET 0.3.1 and ASE 3.30 for the paths", "known_error": "In our tests on 21 barriers of charged defects in insulators, nearly all of them vacancies, HSE06 missed the measured one by 0.16 eV on average and was too low in 17, where r²SCAN missed by 0.13 eV."}, "notes": ["The barrier is the least energy, above the lowest form of one isolated interstitial, at which the hops that were found join into an endless path. The energy to make the interstitial, its binding to other defects, and zero-point motion are left out.", "The potential's own figures and the hops' lengths come from structures that the learned potential PET-MAD relaxed and DFT didn't. The potential was trained on r²SCAN, and has no notion of charge.", "HSE06 samples the supercell's whole zone with one special k-point.", "Within one search, any second potential only recalculates the energies, with no atom moved, and its figures aren't given here.", "The search follows a limited number of forms and hops, and can miss a lower path.", "Fixed settings of the search for hops, unless a run says otherwise: BFGS relaxes the defect's forms to 0.015 eV/Å or for 150 steps, whichever comes first. Each hop is first relaxed halfway along, in up to 5 of the roomiest ways past the atoms in between. Only hops that may bear on a barrier, and a few more, get a band, by one of those ways. Another way gets one only if its middle lies below that band's top, so a lower way can be missed. A band starts with 5 to 9 images between its ends, and has springs of 1 eV/Å² and the improved tangent. FIRE moves it to 0.3 eV/Å or for 25 steps, and then, with its top image climbing and looser limits for the others, to 0.04 eV/Å or for 80 steps. A band that passes a resting place is split there. A top image that hasn't settled is then moved on its own, by BFGS. A hop is given up if its ends relax to other places, if over 0.12 eV/Å is left on its top image, or if an atom jumps over 2.2 Å between images. In a larger cell BFGS relaxes each form and saddle to 0.01 eV/Å or for 110 steps, with a saddle kept from moving along its unstable mode, or along its band if none is found. It counts as lost there if its fastest atom's distance to one of its 4 nearest neighbours changes by over 0.3 Å. Any band still running 120 minutes into the search is stopped, and so is any relaxation at 180 minutes.", "Fixed settings of the denser bands in PET-MAD: up to 12 hops that still have no saddle, and may decide the easiest path or the barrier that was asked for, get such bands from two starts, and keep the lower. Those have 7 to 35 images between their ends, whatever number the run has set, and springs of 5 eV/Å². FIRE moves them whole for up to 250 steps, and only then do their top images climb, by BFGS. They are given up 220 minutes into the search, and in this potential the search's other two limits on time are 180 minutes longer than usual.", "Fixed settings of DFT's correction of a hop: it takes up to 10 quasi-Newton steps, which start from the potential's force constants and move no atom over 0.2 Å. They end once the next is predicted to change the energy by under 0.02 eV, or 0.06 after the last that is allowed, and that change is added. A saddle whose first forces reach 0.15 eV/Å (rms) is also tested by a step off it, if any step is left. HSE06 takes its own such steps after the semilocal functional's, from that one's geometry and force constants wherever it has settled the cell.", "The values leave out spin–orbit coupling.", "The remaining notes are on the crystal's structure and ground state.", "The gap in r²SCAN is typically 20 to 30% too narrow, by our tests.", "With spin–orbit coupling a gap in r²SCAN is usually too narrow, so it needn't be nearer the real one than the gap without."], "caution": "Some of these results are doubtful; see the notes after them.", "values": {"barrier_eV": 0.38, "path_crosses_the_crystal": "along a, or along a like direction in a separate row", "hops_calculated_in_DFT": [{"between": "form A and form A", "atoms_move_by_Å": [2.41, 2.0], "saddle_above_the_lowest_form_eV": 0.38}, {"between": "form A and form A", "length_Å": 2.63, "direction": "in the ab plane", "saddle_above_the_lowest_form_eV": 0.5}, {"between": "form A and form A", "atoms_move_by_Å": [2.0, 2.0], "saddle_above_the_lowest_form_eV": 0.5}], "neighbours_of_the_ion_that_moves_farthest": {"at_the_limiting_saddle": "3 O at 2.22 to 2.34 Å, 2 more O at 2.75 to 2.94 Å and 2 Ga at 3.05 to 3.33 Å", "nearest_other_atom_there": "Pb at 2.88 Å", "nearest_O_there_had_they_not_moved": "1.88 to 2.32 Å", "nearest_O_when_it_is_on_its_lattice_site": "8 at 2.51 to 2.90 Å"}, "by_the_learned_potential_alone": {"barrier_without_size_correction_eV": null, "energies_along_the_limiting_hop_without_size_correction_eV": [0.0, 0.04, 0.12, 0.27, 0.4, 0.28, 0.11], "limiting_hop_bows_by_Å": 0.3}}, "structure": {"cell": {"a": 8.465, "c": 5.126}, "sites": [["Pb", "3e", 0.4207, 0, 0], ["Ga", "3f", 0.7523, 0, 0.5], ["Ge", "2d", "1/3", "2/3", 0.4758], ["Sb", "1a", 0, 0, 0], ["O", "2d", "1/3", "2/3", 0.8114], ["O", "6g", 0.0903, 0.2164, 0.7692], ["O", "6g", 0.1655, 0.7041, 0.3308]], "relaxed_in": "r²SCAN", "starting_structure": "a calculated one from the Materials Cloud three-dimensional crystals database, as copied in the data set Massive Atomic Diversity"}, "ground_state": {"method": "r²SCAN", "program": "dft", "energy_above_hull_meV_per_atom": 0, "magnetic_order": "none"}, "notes_on_the_results": {"notes": ["The supercell has 69 atoms and repeats every 9.9 Å, with the crystal's lattice held. The interstitial is made by adding Pb²⁺, against a uniform background charge, so no polaron goes with it. The lattice is r²SCAN's, and HSE06's own could give another barrier. The potential has no notion of charge, so its own energies may be those of another charge.", "As the potential relaxes it in this supercell, without DFT, the interstitial can rest in several forms. Form A is at (0.25, 0.46, 0.01), with 3 O at 2.25 to 2.52 Å, 4 more O at 2.85 to 3.19 Å, 2 Ge at 3.11 to 3.36 Å, 2 Ga at 3.26 to 3.29 Å, 1 Sb at 3.35 Å and 2 Pb at 2.93 to 2.98 Å. Form B, which is 0.43 eV higher, is at (0.00, 0.37, 0.50), with 4 O at 2.32 to 2.53 Å, 2 more O at 2.73 Å, 2 Ge at 2.95 Å, 3 Ga at 3.00 to 3.25 Å and 2 Pb at 3.05 Å.", "The barrier isn't corrected for the strain between the defect and its periodic copies, which is often worth 0.1 eV. The potential's correction, from a cell of 276 atoms (15.4 Å), wasn't applied, since its energies shift there against each other by up to 0.23 eV, which is more than strain would explain, so the cell's size may matter more than usual. With the larger cell's energies, the potential's own barrier would go from 0.40 to 0.17 eV. No elastic band was run there, and its forms and saddles were only relaxed again, so one of them may have turned into another.", "For comparison, r²SCAN by the DFT code puts the limiting saddle 0.33 eV above the same form of the interstitial, in the same supercell, where HSE06 has 0.38.", "On the interstitial as r²SCAN had relaxed it, HSE06 found forces of 0.14 eV/Å (rms), and took 1 step, which moved atoms by up to 0.06 Å. On the saddle as r²SCAN had relaxed it, HSE06 found forces of 0.14 eV/Å (rms), and took 1 step, which moved atoms by up to 0.06 Å.", "Of 16 candidate hops, the potential has a finished band for 14. The search dropped 1 of the 16 beforehand, for lying over about 5 eV halfway or for sliding to another resting place. With no correction for the cell's size, it has the limiting hop's top at 0.40 eV. The lowest hops that this calculation left to the potential are one from form B to form B, in which 2 atoms move together, by 2.60 and 2.60 Å, with its top at 1.08 eV; one from form A to form A, of 3.04 Å along ⟨1 −1 0⟩, at 1.09 eV; one from form A to form B, in which 2 atoms move together, by 2.60 and 2.41 Å, at 1.10 eV. Those with no finished band include one from form A to form B, in which 2 atoms move, by 2.60 and 2.00 Å, whose roughly relaxed middle lies at 2.27 eV.", "HSE06's barrier was sought only for the easiest path. In the semilocal functional, the easiest path takes 0.33 eV, and joining hops into one network in all three directions takes 1.03 eV, by a calculation that rests partly on structures which only the potential relaxed.", "The potential's own barrier has no value, since the top of a hop that may decide the barrier changes from 0.40 to 0.17 eV between supercells of 69 and 276 atoms. Taken as they stand, its energies give 0.40 eV in this supercell."]}, "run_times": {"this_property": ["HSE06 single point, 9 runs: from 9 s (23 atoms, 9 k-points) to 79 s (70 atoms, 1 k-point, charged cell) on 16 vCPUs, summing to 5.9 min.", "r²SCAN single point, 9 runs: from 6 s (23 atoms, 9 k-points) to 37 s (70 atoms, 1 k-point, charged cell) on 4 vCPUs (Intel Xeon), summing to 3.6 min.", "The learned potential PET-MAD, relaxations and nudged elastic bands for an interstitial's hops, then single points of the smaller cell in PET-OMat (70 atoms, at least 14 paths, minima and saddles relaxed again with 277 atoms): 63 min on 16 vCPUs (AMD EPYC).", "The learned potential PET-MAD, finite-difference Hessian to precondition DFT's steps, 4 runs (70 atoms): 48 to 54 s each on 4 vCPUs, summing to 3.4 min.", "Together these used 19 vCPU-hours."]}}